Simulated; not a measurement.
{"formula": "NaTl3F6", "space_group": "Fm-3m", "property": "Bader charges", "method": {"name": "r²SCAN, with Bader's analysis of the density", "program": "our DFT code", "known_error": "In our tests on over 100 crystals, our DFT code's and VASP's mean charges of an element differed by 0.01 e in the median, and by about 0.3 e at most, in perchlorates, where our DFT code's match a calculation with all the electrons."}, "notes": ["Sites are numbered by element in the order of the structure's list, and are given only where an element's atoms differ by 0.05 e or more.", "A Bader charge is not an oxidation state: in a salt it's usually smaller, and in an alloy it also counts how the atoms share the space.", "Our own script averages the atoms' charges, and gives any maximum of the density on a bond between two like atoms of a non-metal or metalloid to those atoms.", "The values leave out spin–orbit coupling.", "The remaining notes are on the crystal's structure and ground state.", "The gap of a halide in r²SCAN is typically 25 to 35% too narrow, by our tests."], "values": {"mean_charges_e": {"Na": 0.9, "Tl": 1.23, "F": -0.76}, "charges_of_unlike_sites_e": {"Tl1": 1.91, "Tl2": 0.89}, "mean_basin_volumes_Å3": {"Na": 7.5, "Tl": 23.7, "F": 15.0}}, "structure": {"cell": {"a": 8.773}, "sites": [["Na", "4a", 0, 0, 0], ["Tl", "4b", 0.5, 0.5, 0.5], ["Tl", "8c", 0.25, 0.25, 0.25], ["F", "24e", 0.2537, 0, 0]], "relaxed_in": "r²SCAN", "starting_structure": "a calculated one from the Materials Project"}, "ground_state": {"method": "r²SCAN", "program": "our DFT code", "energy_above_hull_meV_per_atom": 0, "magnetic_order": "none"}, "run_times": {"this_property": ["Our DFT code, r²SCAN single point with Bader charges (10 atoms, 6×6×6 k-mesh): 8 s on 4 vCPUs (Intel Xeon)."]}}